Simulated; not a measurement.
{"formula": "LaVN3", "space_group": "P1", "property": "elastic stiffness", "method": {"name": "r²SCAN, from the stresses under strains of about 1% with the atoms relaxed, at 0 K", "program": "dft", "known_error": "In our tests of r²SCAN on semiconductors and insulators without moments, the bulk modulus was typically 6% from the measured one (167 crystals), and the shear modulus 4%, mostly too high (57)."}, "notes": ["The constants are the independent ones, in Voigt's notation, with x along a and y in the plane of a and b.", "The first three moduli are a polycrystal's, as Hill's means of Reuss's and Voigt's bounds, and they give the sound speeds and the Debye temperature. The hydrostatic bulk modulus is a single crystal's, in the limit of zero pressure. The minimum conductivity is Cahill's estimate of what vibrations alone would carry in the same solid fully disordered, at high temperature, and isn't the crystal's.", "An elastically stable crystal can still have unstable vibrations.", "The remaining notes are on the crystal's structure and ground state.", "The gap in r²SCAN is typically 20 to 30% too narrow, by our tests."], "caution": "The crystal's structure or ground state is in some doubt; see the notes after the results.", "values": {"bulk_modulus_GPa": 109, "shear_modulus_GPa": 44.2, "young_modulus_GPa": 117, "poisson_ratio": 0.32, "elastically_stable": true, "elastic_constants_GPa": {"C11": 171, "C12": 97.7, "C13": 92.2, "C22": 156, "C23": 68.8, "C33": 155, "C44": 41.6, "C55": 48.6, "C66": 64.9, "C14": -1.2, "C15": 10.1, "C16": 5.0, "C24": 6.0, "C25": 10.3, "C26": -1.3, "C34": 1.4, "C35": 6.8, "C36": 1.9, "C45": -4.7, "C46": 1.2, "C56": -1.5}, "density_g_per_cm3": 5.33, "hydrostatic_bulk_modulus_GPa": 107, "bulk_modulus_bounds_GPa": [107, 111], "shear_modulus_bounds_GPa": [42.5, 45.9], "universal_anisotropy_index": 0.45, "bulk_over_shear_modulus": 2.47, "young_moduli_along_x_y_z_GPa": [89.7, 96.2, 103], "linear_compressibilities_along_x_y_z_per_TPa": [1.72, 3.78, 3.83], "longitudinal_sound_speed_km_per_s": 5.61, "transverse_sound_speed_km_per_s": 2.88, "mean_sound_speed_km_per_s": 3.22, "debye_temperature_K": 394, "minimum_lattice_thermal_conductivity_W_per_m_K": 1.1}, "structure": {"cell": {"a": 3.886, "b": 5.56, "c": 7.179, "alpha": 69.41, "beta": 84.16, "gamma": 89.3}, "sites": [["La", "1a", 0, 0, 0], ["La", "1a", 0.3984, 0.6735, 0.5982], ["V", "1a", 0.5015, 0.4671, 0.0692], ["V", "1a", 0.8787, 0.1902, 0.4084], ["N", "1a", 0.1456, 0.2172, 0.6044], ["N", "1a", 0.4471, 0.2218, 0.495], ["N", "1a", 0.5132, 0.7759, 0.9066], ["N", "1a", 0.5174, 0.3007, 0.9111], ["N", "1a", 0.9206, 0.8749, 0.3935], ["N", "1a", 0.9738, 0.4281, 0.1539]], "relaxed_in": "r²SCAN", "starting_structure": "a calculated one from the Alexandria database"}, "ground_state": {"method": "r²SCAN", "program": "dft", "energy_above_hull_meV_per_atom": 80, "magnetic_order": "none"}, "notes_on_the_results": {"notes": ["The remaining notes are on the crystal's structure and ground state.", "Another structure of this formula, one from the Materials Project in space group P1 too but with its atoms arranged differently, lies 28 meV per atom below the crystal."]}, "run_times": {"this_property": ["r²SCAN relaxation in a fixed cell for the elastic constants, 13 runs (10 atoms, 144 k-points): from 19 s (6 steps) to 52 s (7 steps) on 16 vCPUs, summing to 7.3 min."]}}